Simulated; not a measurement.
{"conductor": "TiSi2 (C54)", "space_group": "Fddd", "boundary": "(011) twin boundary", "disorientation_deg": 88, "guest": "Cl in place of Ti", "series": ["The resistance that guests add to the (011) twin boundary of TiSi2 (C54)", "The resistance that Cl adds to conductors' grain boundaries"], "method": "Landauer transmission at zero bias between two semi-infinite perfect crystals, from plane-wave PAW DFT in our DFT code, in r²SCAN, PBEsol and LAK (the meta-GGA of Lebeda, Aschebrock and Kümmel), all on one structure. The junction's potential comes from a slab of 98 atoms, with about 15 Å or more of each crystal, k-points that span 38 Å or more, a Gaussian smearing of 0.1 eV and no search for lower electronic states. Each crystal's potential comes from a bulk run of its own. The plane waves fade out smoothly around 360 eV in r²SCAN, 390 eV in PBEsol and 570 eV in LAK. The conductance per area, G, is averaged over the electrons' energies at 300 K, with the atoms at rest, and is summed over 1,461 inequivalent k-points in r²SCAN, which the program refined. With G₁ and G₂ the perfect crystals' ballistic conductances, the specific resistance is 1/G − (1/G₁ + 1/G₂)/2, a formula that takes the arriving electrons' directions to be randomised. 1 fΩ m² is 10⁻¹⁵ Ω m². Those sizes and methods are of the cell with 3.53 guests per nm². The clean boundary has the same cutoffs, in its own repeat.", "structure_found_by": "The clean boundary is flat, ordered and at 0 K. 1,394 trials on interatomic potentials, ranked by the learned potential PET-MAD, proposed its forms, at the crystal's own composition. r²SCAN relaxed the best in a periodic bicrystal, whose boundaries are about 12 Å apart, and this is the lowest that ended soundly, or the simplest that ties with it. It was then set between two perfect crystals at r²SCAN's lattice, which were held at the offset of that bicrystal's grains, and r²SCAN relaxed the 19 Å between them again, in a slab with about 7 Å or more of each. At 0.88 guests per nm², a learned potential proposed the guest's sites, r²SCAN relaxed 2 of them, and the lowest sound one was taken. Each denser cell starts from that site in a smaller repeat, with no new search, so it needn't be the lowest form at its coverage, and whether it would form wasn't calculated. Every cell was relaxed as a bicrystal with guests at one of its two boundaries, whose grains could part and slide, and then between perfect crystals as the clean one was. The guests are an ordered array, and not a random one. The dilute guest had no moment over 0.1 μB, so no cell has spin.", "tests": "On 15 ordered grain boundaries in 11 conductors, 25 Å of each crystal in the slab changed the resistance by at most 0.5%. Relaxing a region about 10 Å thicker around each of those boundaries changed its resistance by at most 2%. As a second code, SIESTA with TBtrans repeated 200 of our smaller ordered boundaries in PBEsol, on the same structures and by the same formula. Of those, 95 had a guest, and 183 were drawn at random. It gave no result on 2 more. Our DFT code's whole resistance differed from SIESTA's by a median 1.3%, and by at most 20%. In seven null tests, in which the guest was the host's own atom in a shaken supercell, the resistance came within 1.5% of the clean boundary's, and our margin for a real change is twice that. Without the refined run, what the guests add in the main method moved by a median 0.2% of the clean boundary's resistance, and by at most 3%, in 51 cells of 19 cases. A null test at copper's coherent twin was then 3.6% off, so without that run the margin is 7% at a boundary that reflects under a tenth.", "lab_check": "We found no usable measurement of what a known amount of an impurity adds to a boundary's resistance. On elemental metals' clean boundaries this method missed its lab check, as in earlier studies, since real polycrystals resisted up to several times as much.", "the_dilute_site": {"about": "In r²SCAN, PBEsol and RPBE, on r²SCAN's structures, scaled to each method's lattice, at a fixed length and at 0 K. A negative energy favours the boundary over the guest's lowest such site in the bulk. In 20 tests, twice the area moved such an energy by about 0.04 eV on average (3 to 6% of the mean size), and by 0.2 eV at most. The lab check above isn't of these energies.", "sort": "in place of Ti", "distance_from_the_boundary's_plane_A": 0.48}, "by_coverage": [{"guests_per_nm2": 0.88, "guests'_spacing_along_their_rows_and_between_those_A": [11.2, 10.1], "doubts": ["Some of these results are doubtful; see the notes after them."], "results": {"r²SCAN": {"specific_resistance_fOhm_m2": 1.32, "conductance_per_fOhm_m2": 0.3385, "perfect_crystal's_ballistic_conductance_per_fOhm_m2": 0.612, "percent_of_channels_reflected": 44.7, "program's_estimate_of_the_k_sum's_error_in_the_conductance_percent": 0.8}, "PBEsol": {"specific_resistance_fOhm_m2": 1.27, "conductance_per_fOhm_m2": 0.3443, "perfect_crystal's_ballistic_conductance_per_fOhm_m2": 0.612, "percent_of_channels_reflected": 43.7, "program's_estimate_of_the_k_sum's_error_in_the_conductance_percent": 0.8}, "LAK": {"specific_resistance_fOhm_m2": 1.31, "conductance_per_fOhm_m2": 0.341, "perfect_crystal's_ballistic_conductance_per_fOhm_m2": 0.616, "percent_of_channels_reflected": 44.6, "program's_estimate_of_the_k_sum's_error_in_the_conductance_percent": 0.8}}, "clean_boundary's_specific_resistance_fOhm_m2": {"r²SCAN": 0.827, "PBEsol": 0.783, "LAK": 0.814}, "added_resistance_fOhm_m2": {"r²SCAN": 0.494, "PBEsol": 0.487, "LAK": 0.495}, "added_as_percent_of_the_clean": {"r²SCAN": 60, "PBEsol": 62, "LAK": 61}, "agreement": "All 3 methods with a value have it raise the resistance, by 60% to 62%.", "in_r²SCAN": {"guest's_neighbours_within_1.25_times_its_shortest_bonds_A": {"Si": [2.32, 2.67, 2.91, 2.92, 2.93, 2.94], "Ti": [2.5, 2.89]}, "widening_over_the_clean_boundary_A": 0.05, "grains'_slide_from_the_start_A": 0.0, "largest_change_in_a_distance_under_3.5_A_from_the_start_A": 0.01, "guest's_Bader_charge_e": -0.78}, "notes_on_the_results": {"doubts": ["In r²SCAN and PBEsol and LAK this cell or the clean one lacks the second, refined self-consistent run, so their difference is less sure."]}}, {"guests_per_nm2": 3.53, "guests'_spacing_along_their_rows_and_between_those_A": [4.8, 5.9], "doubts": ["Some of these results are doubtful; see the notes after them."], "results": {"r²SCAN": {"specific_resistance_fOhm_m2": 1.83, "conductance_per_fOhm_m2": 0.2886, "perfect_crystal's_ballistic_conductance_per_fOhm_m2": 0.611, "percent_of_channels_reflected": 52.8, "program's_estimate_of_the_k_sum's_error_in_the_conductance_percent": 0.7}, "PBEsol": {"specific_resistance_fOhm_m2": 1.8, "conductance_per_fOhm_m2": 0.2912, "perfect_crystal's_ballistic_conductance_per_fOhm_m2": 0.611, "percent_of_channels_reflected": 52.3, "program's_estimate_of_the_k_sum's_error_in_the_conductance_percent": 0.7}, "LAK": {"specific_resistance_fOhm_m2": 1.85, "conductance_per_fOhm_m2": 0.2874, "perfect_crystal's_ballistic_conductance_per_fOhm_m2": 0.615, "percent_of_channels_reflected": 53.3, "program's_estimate_of_the_k_sum's_error_in_the_conductance_percent": 0.7}}, "clean_boundary's_specific_resistance_fOhm_m2": {"r²SCAN": 0.827, "PBEsol": 0.783, "LAK": 0.814}, "added_resistance_fOhm_m2": {"r²SCAN": 1.0, "PBEsol": 1.01, "LAK": 1.04}, "added_as_percent_of_the_clean": {"r²SCAN": 121, "PBEsol": 129, "LAK": 128}, "agreement": "All 3 methods with a value have it raise the resistance, by 121% to 129%.", "in_r²SCAN": {"guest's_neighbours_within_1.25_times_its_shortest_bonds_A": {"Ti": [2.5], "Si": [2.55, 2.55, 2.67, 2.67, 2.93, 2.93]}, "widening_over_the_clean_boundary_A": 0.24, "grains'_slide_from_the_start_A": 0.0, "largest_change_in_a_distance_under_3.5_A_from_the_start_A": 0.54, "guest's_Bader_charge_e": -0.74}, "notes_on_the_results": {"doubts": ["In r²SCAN and PBEsol and LAK this cell or the clean one lacks the second, refined self-consistent run, so their difference is less sure."]}}], "the_boundary": {"about": "In r²SCAN, for the clean boundary in the periodic bicrystal. A bond joins unlike atoms within 3.47 Å. An atom is disturbed if its neighbours lie, as a root mean square, over a tenth of the shortest bond from their places in either grain.", "lattice_constants_A": [4.779, 8.228, 8.521], "energy_J_m2": 0.273, "excess_volume_A3_per_A2": 0.12, "repeat's_area_A2": 28.3, "the_boundary's_plane_is": "a mirror", "disturbed_atoms_per_nm2": 35.3, "net_bonds_missing_per_nm2": 0.0, "shortest_distances_A": {"bicrystal": {"Si–Si": 2.31, "Si–Ti": 2.48, "Ti–Ti": 3.18}, "bulk": {"Si–Si": 2.52, "Si–Ti": 2.55, "Ti–Ti": 3.19}}}, "structure_at_3.53_guests_per_nm2": {"guest's_place_among_the_atoms_between_counted_from_0": 19, "repeat_in_the_plane_A": [[4.7789, 0.0, 0.0], [0.0, 5.9227, 0.0]], "lower_crystal": {"fills_the_heights_below_A": 2.545, "vectors_A": [[-4.7789, 0.0, 0.0], [0.0, -5.9227, 0.0], [2.3894, 2.8576, 2.9596]], "atoms_A": [["Ti", 1.812, 4.335, 8.945], ["Ti", 0.618, 4.439, 5.985], ["Si", -0.577, 3.614, 2.064], ["Si", -0.577, 5.472, 3.988], ["Si", 0.618, 2.51, 3.988], ["Si", 0.618, 6.368, 7.983]]}, "atoms_between_A": [["Ti", 1.81, 4.543, 3.031], ["Ti", 3.009, 1.578, 3.025], ["Si", 4.205, 5.471, 3.987], ["Si", 0.617, 2.507, 3.986], ["Si", 3.016, 3.504, 5.015], ["Si", 1.812, 0.547, 5.021], ["Ti", 0.628, 4.435, 5.979], ["Ti", 4.209, 1.477, 5.997], ["Si", 3.015, 5.35, 6.922], ["Si", 1.828, 2.415, 6.949], ["Si", 4.232, 3.364, 7.956], ["Si", 0.652, 0.48, 7.989], ["Ti", 3.002, 1.361, 8.937], ["Ti", 1.824, 4.334, 8.962], ["Si", 4.198, 5.081, 9.72], ["Si", 0.543, 2.363, 10.098], ["Si", 1.568, 0.273, 10.752], ["Si", 3.013, 3.202, 10.904], ["Ti", 0.516, 4.277, 12.082], ["Cl", 3.741, 0.311, 12.083], ["Si", 3.013, 3.202, 13.26], ["Si", 1.569, 0.272, 13.412], ["Si", 0.544, 2.362, 14.067], ["Si", 4.198, 5.081, 14.445], ["Ti", 1.824, 4.334, 15.203], ["Ti", 3.002, 1.361, 15.228], ["Si", 0.652, 0.48, 16.176], ["Si", 4.232, 3.364, 16.209], ["Si", 1.828, 2.414, 17.216], ["Si", 3.015, 5.35, 17.242], ["Ti", 4.209, 1.477, 18.168], ["Ti", 0.628, 4.434, 18.186], ["Si", 3.016, 3.503, 19.15], ["Si", 1.812, 0.547, 19.144], ["Si", 4.205, 5.471, 20.177], ["Si", 0.617, 2.507, 20.178], ["Ti", 3.009, 1.578, 21.14], ["Ti", 1.81, 4.543, 21.134]], "upper_crystal": {"fills_the_heights_above_A": 21.62, "vectors_A": [[4.7789, 0.0, 0.0], [0.0, 5.9227, 0.0], [-2.3894, -2.8576, 2.9596]], "atoms_A": [["Ti", 0.618, 4.439, 18.179], ["Ti", 1.812, 4.335, 15.22], ["Si", 3.007, 5.16, 11.298], ["Si", 3.007, 3.303, 13.222], ["Si", 1.812, 6.264, 13.222], ["Si", 1.812, 2.406, 17.217]]}}, "run_times": ["r²SCAN relaxation between two leads, in our DFT code, 3 runs (66 to 264 atoms): 9 to 19 s each on one H200.", "r²SCAN relaxation of a bicrystal and its third vector, in our DFT code, 2 runs (192 atoms): 12 to 20 s each on one H200.", "r²SCAN transmission in our DFT code (392 atoms): 441 s on one H100.", "PBEsol transmission in our DFT code (392 atoms): 470 s on one H100.", "LAK transmission in our DFT code (392 atoms): 769 s on one H100.", "r²SCAN transmission in our DFT code, 2 runs (98 atoms): 1,045 to 1,299 s each on 32 vCPUs (AMD EPYC, Intel Xeon).", "PBEsol transmission in our DFT code, 2 runs (98 atoms): 924 to 4,379 s each on 32 vCPUs (Intel Xeon).", "LAK transmission in our DFT code, 2 runs (98 atoms): 1,517 to 3,194 s each on 32 vCPUs (Intel Xeon).", "r²SCAN relaxation of a bicrystal and its third vector, in our DFT code, 2 runs (48 atoms): 20 to 46 s each on 16 vCPUs (AMD EPYC)."]}